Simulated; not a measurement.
{"step": "Al(CH3CH(CH2)CH3)2(CH2CHCH2)* → Al(CH3CH(CH2)CH3)(CH2CHCH2)* + CH3CH(CH2)CH3*", "abbreviations": {"CH3CH(CH2)CH3": "isobutyl, C4H9"}, "face": "NiAl(100)", "about": "Part of a network of reactions for the thermal atomic layer deposition of NiAl on itself. The slab was cut from the crystal at rev-vdW-DF2's lattice (a = 2.881 Å), and is 8.6 Å thick, with its lowest 57% of atoms held and Al outermost. In rev-vdW-DF2 its surface energy is 26% above that of the lowest face that was tried, (110), at chemical potentials midway between those of the film's equilibria with its two neighbouring solids. In rev-vdW-DF2's tests of this slab with Cl, CO and an adatom, a finer k-mesh than the energies' moved an energy of adsorption by up to 0.02 eV (1.4%), a wider cell (where the site was the same) by 0.007 eV (0.4%), and more held layers by 0.03 eV (1.9%), where the percentages are of those energies' mean size.", "method": "Plane-wave PAW DFT in our DFT code. rev-vdW-DF2 made the structures and vibrations, from starts that learned potentials proposed, and r²SCAN+rVV10, optB88-vdW and RPBE are single points on those structures. optB88-vdW is close kin to rev-vdW-DF2, so their agreement shows little, and RPBE has no dispersion, so it binds large fragments too weakly. A star marks what is adsorbed. Each fragment is alone in its cell on a clean face, where a film that grows is crowded and rough. Energies are electronic, with no zero-point energy unless they say so. The slab is Al72Ni54, with its lowest 72 atoms held, in a cell of 1.49 nm² by 30 Å, with a dipole correction. Its k-mesh is 2×2 shifted for structures and 3×3 shifted for energies, which are extrapolated from a Gaussian smearing of 0.2 eV. Each energy had a search for lower electronic states. rev-vdW-DF2's also tested for a magnet, and the other methods have spin only where it found one. Wavenumbers are with the slab held still, so by the reduced mass the stretch of a bond to one of its atoms is too low, by up to about half where that atom is much the lighter. Reactants and products are each at their lowest found, and apart, from runs that aren't among those timed here. Free molecules and solids were relaxed in rev-vdW-DF2 too, in cells and meshes of their own, and each method has one cutoff for them and the slab. Atoms count as bonded within 1.22 times the sum of their covalent radii plus 0.1 Å, and hollows of different stacking aren't told apart.", "search": "The learned potential PET-MAD began 18 scans and 40 guesses with the bonds half made, and refined the lowest, which it also tried at 24 other places. Another learned potential climbed from 32 copies of the lowest tops. DFT tried 2 of the lowest paths, and a lower one may exist. Moves between sites and conformers are taken to be faster than the step. One calculator jumped between all these structures, which is the likely cause of any warning on its trajectory's energy.", "known_errors": ["Against 15 barriers of small molecules on Ru, Rh, Ir and NiAl, derived from measurements (three are those of functionals that match molecular beams, one of them RPBE), the mean absolute error was 0.41 eV (46% of the mean size) in rev-vdW-DF2, 0.50 (55%) in r²SCAN+rVV10, 0.35 (39%) in optB88-vdW and 0.16 (18%) in RPBE. On average rev-vdW-DF2 put the 7 from the gas 0.56 eV (77%) too low, the 5 splittings on the surface 0.29 eV (31%) too low and the 3 recombinations 0.28 eV (22%) too high. In rev-vdW-DF2, 29 differences between them of over 0.2 eV (0.87 on average) were 58% off, and 86% had the right sign. So rev-vdW-DF2 missed our pass mark (0.2 eV and 25%, with differences under 50% off and 85% right in sign). RPBE met it. Trends between faces are barely tested. No measured case had a halogen, a precursor or a large ligand, or was on Mo or a silicide.", "In all 26 whole reactions that were checked against tabulated enthalpies (of metal halides, carbonyls and RuO₄), all four methods put the way from the gaseous precursor to the film too far uphill, by a mean 1.6 to 1.9 eV a molecule (47% to 57% of the mean size). Their spread doesn't show this error, and how it's shared among the steps is unknown.", "A random 162 steps were searched again on PET-MAD alone, about three times as hard and from another seed. In rev-vdW-DF2 its top was over 0.1 eV lower (about 14% of a typical barrier) in 24, and that much higher in 11. Only 10 of the lower ones were converged saddles that lead to the products, and those were at most 0.5 eV lower.", "As a test of the program alone, VASP made r²SCAN+rVV10 single points on the same structures for 1099 steps of smaller fragments without spin. Its barriers differed from our DFT code's by a mean 0.004 eV (0.6% of their mean size), and by at most 0.03."], "outcome": "The top is a saddle that was converged on DFT's forces, with a negative curvature along its mode. DFT relaxations from its two sides gave the structures before and after it. Those could stop at 0.05 eV/Å, so either may be a shelf and no true minimum.", "top_above_the_reactants_eV": {"rev-vdW-DF2": 0.43, "r²SCAN+rVV10": 0.53, "optB88-vdW": 0.44, "RPBE": 0.34, "range": "0.19 eV, 44% of their mean size (0.10 eV without RPBE)"}, "top_above_the_free_molecule_eV": {"rev-vdW-DF2": -2.62, "r²SCAN+rVV10": -2.72, "optB88-vdW": -2.75, "RPBE": -0.78, "range": "1.97 eV, 89% of their mean size (0.13 eV without RPBE)", "signs": "agree"}, "reaction_energy_eV": {"rev-vdW-DF2": -0.6, "r²SCAN+rVV10": -0.57, "optB88-vdW": -0.55, "RPBE": -0.96, "range": "0.41 eV, 61% of their mean size (0.05 eV without RPBE)", "signs": "agree"}, "rates": {"about": "By transition-state theory, at kT/h over the highest in free energy of the top and the two sides, with no tunnelling, diffusion or count of equivalent paths. Where two fragments meet, a constant is per site, and is to be multiplied by both coverages. The adsorbate's atoms vibrate harmonically on a rigid slab, with imaginary modes and those under 50 cm⁻¹ raised to that, which understates the entropy of what is loosely bound.", "°C": [200, 300, 400], "forward": {"rev-vdW-DF2_zero_point_change_to_the_top_eV": 0.04, "rev-vdW-DF2_prefactor_over_the_top_at_300_°C_per_s": "1.8e+12", "log10_rate_constant_per_s": {"rev-vdW-DF2": [7.2, 8.1, 8.7], "r²SCAN+rVV10": [6.2, 7.3, 8.0], "optB88-vdW": [7.2, 8.1, 8.7], "RPBE": [8.2, 8.9, 9.4], "range": [2.0, 1.6, 1.4], "range_without_RPBE": [1.0, 0.8, 0.7]}}, "backward": {"rev-vdW-DF2_zero_point_change_to_the_top_eV": 0.02, "rev-vdW-DF2_prefactor_over_the_top_at_300_°C_per_s": "9.3e+11", "log10_rate_constant_per_s": {"rev-vdW-DF2": [0.8, 2.7, 4.1], "r²SCAN+rVV10": [0.1, 2.2, 3.6], "optB88-vdW": [1.2, 3.1, 4.4], "RPBE": [-2.2, 0.3, 2.0], "range": [3.4, 2.8, 2.4], "range_without_RPBE": [1.1, 0.9, 0.8]}}, "from_the_gas": {"about": "Of an ideal gas that is trapped at every collision, and then either leaves or takes this step, on 15 sites a nm².", "collisions_per_site_and_s_at_10_Pa": [6000.0, 5400.0, 5000.0], "log10_chance_per_collision": {"rev-vdW-DF2": [0.0, 0.0, 0.0], "r²SCAN+rVV10": [0.0, 0.0, 0.0], "optB88-vdW": [0.0, 0.0, 0.0], "RPBE": [0.0, -0.6, -1.5], "range": [0.0, 0.6, 1.5], "range_without_RPBE": [0.0, 0.0, 0.0]}}}, "in_rev-vdW-DF2": {"apart": {"Al(CH3CH(CH2)CH3)2(CH2CHCH2)*": "Al to 2 Al; C to 1 Al (×3)", "Al(CH3CH(CH2)CH3)(CH2CHCH2)*": "Al to 4 Al; C to 1 Al (×3)", "CH3CH(CH2)CH3*": "C to 1 Al"}, "along_the_path": {"before": {"eV_against_the_top_on_the_structures_mesh": -0.08, "parting_Al1–C2_Å": 2.17, "bonded": "Al to 2 Al; C to 1 Al (×3)"}, "top": {"eV_against_the_top_on_the_structures_mesh": 0.0, "parting_Al1–C2_Å": 2.68, "bonded": "Al to 2 Al; C to 1 Al (×3)"}, "after": {"eV_against_the_top_on_the_structures_mesh": -0.12, "parting_Al1–C2_Å": 3.26, "bonded": "Al to 2 Al; C to 1 Al (×3)"}}, "at_the_top": {"bonds_to_the_slab_Å": {"Al1–Al(s)": [2.62, 3.01], "C2–Al(s)": [2.1], "C28–Al(s)": [2.02], "C33–Al(s)": [2.03]}, "own_bonds_Å": {"C2–C5": 1.55, "C5–C7": 1.53, "C5–C11": 1.54, "Al1–C15": 2.01, "C15–C18": 1.54, "C18–C20": 1.53, "C18–C24": 1.53, "Al1–C31": 2.01, "C28–C31": 1.54, "C31–C33": 1.53}, "bader_charge_e": "not given, as its basins were doubtful", "work_function_eV": {"clean": 4.24, "with_it": 3.98}, "largest_move_of_a_slab_atom_Å": 0.27, "wavenumbers_cm-1": "62i 47 49 52 70 81 82 96 114 118 142 167 183 202 225 230 246 250 265 280 309 340 364 367 382 391 421 441 474 505 547 591 599 617 624 661 799 803 838 891 897 920 933 936 938 943 980 990 1004 1008 1036 1042 1044 1118 1130 1144 1147 1153 1159 1180 1199 1221 1275 1281 1289 1326 1339 1342 1348 1360 1364 1367 1386 1388 1425 1427 1430 1432 1443 1445 1449 1449 2690 2766 2767 2776 2814 2869 2891 2895 2911 2913 2927 2928 2932 2937 2950 2975 2980 2987 2988 2989 2994 2997 3005", "structure_Å": "Al1 0.00 0.00 2.43; C2 -2.32 1.32 2.24; H3 -3.32 1.68 1.89; H4 -1.78 2.24 2.51; C5 -2.65 0.54 3.53; H6 -1.72 0.19 4.03; C7 -3.52 -0.69 3.28; H8 -3.04 -1.40 2.58; H9 -4.49 -0.39 2.85; H10 -3.73 -1.24 4.21; C11 -3.33 1.48 4.54; H12 -2.69 2.35 4.76; H13 -4.28 1.85 4.12; H14 -3.55 0.96 5.49; C15 0.02 -1.54 3.73; H16 0.03 -1.18 4.77; H17 -0.95 -2.06 3.59; C18 1.16 -2.56 3.53; H19 1.43 -2.59 2.44; C20 2.43 -2.15 4.28; H21 2.25 -2.18 5.37; H22 3.27 -2.82 4.05; H23 2.74 -1.12 4.03; C24 0.74 -3.98 3.91; H25 1.56 -4.70 3.74; H26 -0.13 -4.31 3.32; H27 0.46 -4.03 4.97; C28 2.36 1.28 2.13; H29 3.14 2.07 2.30; H30 2.78 0.36 2.58; C31 1.02 1.69 2.76; H32 1.13 1.77 3.87; C33 0.56 3.04 2.19; H34 -0.31 3.44 2.73; H35 1.37 3.79 2.35; Al(s) 0.19 -0.98 0.01; Al(s) -1.82 0.96 0.23; Al(s) 2.27 1.07 0.12; Al(s) 0.23 3.11 0.19"}}, "notes": ["Whatever has over nine atoms other than H is in a wider cell than the rest. Each energy is taken against its own cell's clean slab.", "No barrier was sought between the gas and its adsorbed state."], "run_times": ["a search for a fragment's poses with the learned potential PET-MAD (161 atoms): 2,016 s on 16 vCPUs (AMD EPYC).", "a search for a step's saddles with the learned potential PET-MAD (161 atoms): 4,435 s on 16 vCPUs (Intel Xeon).", "rev-vdW-DF2 search for a saddle and its ends in our DFT code, with the learned potential PET-MAD choosing the steps (161 atoms): 1,141 s on 16 vCPUs (AMD EPYC).", "rev-vdW-DF2 relaxation of a slab in our DFT code (126 atoms): 69 s on 16 vCPUs (Intel Xeon).", "rev-vdW-DF2 single point on a slab in our DFT code, with a search for lower electronic states, 3 runs (126 to 161 atoms): 56 to 1,028 s each on 16 vCPUs (AMD EPYC, Intel Xeon).", "r²SCAN+rVV10 single point on a slab in our DFT code, with a search for lower electronic states, 2 runs (126 to 161 atoms): 351 to 383 s each on 16 vCPUs (AMD EPYC).", "optB88-vdW single point on a slab in our DFT code, with a search for lower electronic states, 2 runs (126 to 161 atoms): 131 to 435 s each on 16 vCPUs (Intel Xeon).", "RPBE single point on a slab in our DFT code, with a search for lower electronic states, 2 runs (126 to 161 atoms): 76 to 321 s each on 16 vCPUs (AMD EPYC, Intel Xeon).", "searches for saddles and their ends with a learned potential, and not DFT (161 atoms): 43 s on one shared H100.", "rev-vdW-DF2 force constants of an adsorbate by finite differences in our DFT code, 6 runs (161 atoms): 893 to 3,237 s each on 16 vCPUs (AMD EPYC, Intel Xeon)."]}